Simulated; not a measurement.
{"formula": "CsLiZnTe2", "space_group": "I-4m2", "property": "refractive index and optical absorption", "method": {"name": "r²SCAN+rVV10 by independent particles, moved to HSE06's gap, without excitons, local fields, phonons or spin–orbit coupling", "program": "dft", "known_error": "In our tests on 54 crystals with direct gaps over 1.2 eV, it missed the refractive index measured below the gap by 3% on average, while Abbe numbers were about a quarter too high, and absorption near the edge was often only half the measured."}, "notes": ["If p, d or f levels of Te form a band edge, spin–orbit coupling mixes them, which can shrink the spread between polarisations.", "The onsets share the error of HSE06's gap. In our tests on 150 semiconductors to which it gave 1 to 4 eV, HSE06 missed the measured gap by 0.3 eV on average, and was up to about 1 eV too narrow in ionic ones.", "The remaining notes are on the crystal's structure and ground state.", "The gap in r²SCAN+rVV10 is typically 20 to 30% too narrow, by our tests.", "With spin–orbit coupling a gap in r²SCAN+rVV10 is usually too narrow, so it needn't be nearer the real one than the gap without."], "caution": "Some of these results are doubtful; see the notes after them.", "values": {"refractive_index_at_long_wavelengths": 2.38, "electronic_permittivity": 5.69, "refractive_index_at_589_nm": 2.58, "refractive_index_at_589_nm_by_polarisation": {"across c": 2.6, "along c": 2.52}, "birefringence_at_long_wavelengths": 0.051, "birefringence_at_589_nm": 0.079, "abbe_number": null, "onset_of_direct_absorption_at_1_per_μm_eV": 2.57, "onset_above_band_gap_eV": 0.08, "onset_of_direct_absorption_at_10_per_μm_eV": 3.18, "direct_absorption_at_589_nm_per_μm": 0, "efficiency_of_an_ideal_solar_cell_0.5_μm_thick_by_direct_absorption_percent": 11.0}, "structure": {"cell": {"a": 4.452, "c": 15.495}, "sites": [["Cs", "2a", 0, 0, 0], ["Li", "2c", 0, 0.5, 0.25], ["Zn", "2d", 0, 0.5, 0.75], ["Te", "4e", 0, 0, 0.3511]], "relaxed_in": "r²SCAN+rVV10", "starting_structure": "a calculated one, made by putting other elements into a structure from the Materials Project or the Crystallography Open Database and relaxing it with the learned potential PET-OMat"}, "ground_state": {"method": "r²SCAN+rVV10", "program": "dft", "energy_above_hull_meV_per_atom": 0, "magnetic_order": "none"}, "notes_on_the_results": {"notes": ["Every transition is moved up by 0.42 eV, which makes the least direct gap 2.49 eV, as in HSE06. That is also its band gap.", "The transition across r²SCAN+rVV10's least direct gap, at Γ, is allowed: its Kane energy 2|p|²/m is 3.46 eV, as a mean over polarisations (5.2 across c and 0.00 along c). That is summed over the 2 transitions within about 0.03 eV of the lowest. Another strong transition lies only 0.12 eV higher, and isn't counted.", "Some polarisation reaches 1 per μm at 2.53 eV, and at 2.63 eV all of them do, a spread of 0.10 eV. By axis, it is first reached at 2.53 eV across c and 2.63 eV along c.", "Up to 9 eV, the mean ε₂, smoothed by 0.1 eV, has peaks of 2.5 at 3.3 eV, 11 at 5.7 eV and 11 at 6.3 eV.", "The mean index rises by 0.2259 from 656 to 486 nm, for an Abbe number of 7.0, which doesn't count, since the crystal absorbs at or near those wavelengths.", "Sunlight (AM1.5G) offers 6.3 mA/cm² above the band gap of 2.49 eV, of which a film 500 nm thick on a mirror, with no reflection at its front, absorbs 5.4. With only the radiative loss of a perfect absorber with that gap, a film's efficiency would be 11.0%.", "Spin–orbit coupling, which is left out, narrows the least direct gap by 0.30 eV, and may move the onsets by as much. A solar cell's efficiency could be far from this one."]}, "run_times": {"this_property": ["HSE06 single point with band energies (5 atoms, 75 k-points, bands at 3 k-points): 9 s on 16 vCPUs (AMD EPYC 9R45).", "r²SCAN+rVV10 single point with independent-particle optics (5 atoms, 100 k-points, 50-point k-mesh for the optics, 56 bands, k·p interpolation between the k-points): 18 s on 4 vCPUs (AMD EPYC).", "r²SCAN+rVV10 single point with independent-particle optics (5 atoms, 100 k-points, 1 k-point for the optics, 11 empty bands): 14 s on 4 vCPUs (AMD EPYC).", "Together these used 4.5 vCPU-minutes."]}}